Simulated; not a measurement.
{"material": "GaN with Sc on 41.7% of the cation sites, with the dopants filling whole columns along c, stress-free", "wanted": "its permittivity, stiffness and piezoelectric constants", "series": ["GaN with 20 Sc on cation sites, in a cell of 48 formula units, stress-free: the dopants' arrangement changes", "GaN with n Sc on cation sites, in a cell of 48 formula units, with the dopants filling whole columns along c, stress-free: the number n changes"], "method": "Plane-wave PAW DFT in our DFT code, at 0 K, in a neutral periodic cell of 48 formula units, Ga28Sc20N48, with a smooth cutoff centred at 570 eV (510 in HSE06). Structures were searched with the learned potential PET-MAD, and relaxed on the forces of r²SCAN+rVV10. The cell's a and c are relaxed, and it keeps its hexagonal shape. Values in r²SCAN, PBEsol, LDA and HSE06 are each relaxed again in that functional, on its own lattice. Gaps are between the last filled and the first empty level on four k-points that include Γ, after a search for lower electronic states. Optical permittivities and Born charges are by perturbation theory, on k-points that our DFT code refines. The ions' harmonic response, the stiffness and the Berry phases are by finite differences on a shifted 2×2×2 k-mesh, and in HSE06 on those four points.", "definitions": "Permittivities are relative and at fixed strain, stiffnesses are at fixed field, and piezoelectric constants are the proper ones. All are those of one domain, with no part from moving walls, hopping defects or a change of phase. Axis 3 is c, from a cation to the anion that it bonds along c, and the tensors are averaged about it. d33f = e33/C33 and e31f = e31 − e33·C13/C33 are a clamped film's, kt² = e33²/(e33² + ε₀·ε33·C33), and the sound speed is the longitudinal one at open circuit. The effective polar frequency is that at which one vibration with all the Born charges' strength would give the ions' part of the permittivity. The shifts are means along axis 3, for a field or a strain along it, and linearity is tested only there. Coordinations are Hoppe's effective ones.", "known_errors": ["Mean errors of r²SCAN+rVV10 against measurements at room temperature, with marks that were set beforehand: undoped wurtzites' stiffness, 5% on 15 values (mark 10%); undoped wurtzites' piezoelectric constants, 17% on 6 values (mark 20%); undoped wurtzites' static permittivity, 8% on 5 values (mark 15%); d33 in wurtzite alloys other than AlScN, 57% on 4 values (mark 30%), which misses; their gain in d33, 37% on 6 changes with doping (mark 50%); wurtzites' optical permittivity, 12% on 11 values (mark 10%) and 37% on 5 changes with doping (mark 50%), which misses.", "For GaN alone, the sizes were off by these amounts: static permittivity +0 to +1% (2 values); stiffness −2 to +5% (5 values); optical permittivity +1% (1 value).", "Most alloys' measured values are films' or resonators', and laboratories differ by up to about half, so that error may not all be the method's. Strained films, GaN's piezoelectric constants and hosts other than AlN, GaN and ZnO weren't checked against measurements.", "Against denser k-meshes, in three alloys, the semilocal permittivities, stiffnesses and e33 moved by 0.2% at most, and the shears' e by under 2%.", "In 8 polar cells VASP, along our DFT code's patterns of shifts, differed on average by 12.6% in the ions' part of ε33, 1.2% in e33 and 0.3% in C33.", "In 12 nitride alloys, the standard deviation between two or three quasi-random arrangements was 0 to 8% in e33, 1 to 12% in d33f and 0 to 5% in ε33."], "phases": {"wurtzite": {"static_permittivity_33": {"r²SCAN+rVV10": 13.49, "r²SCAN": 13.52, "PBEsol": 14.23, "LDA": 13.89, "HSE06": 13.03}, "static_permittivity_11": {"r²SCAN+rVV10": 10.9, "r²SCAN": 10.98, "PBEsol": 11.53, "LDA": 11.24, "HSE06": 10.53}, "optical_permittivity_33": {"r²SCAN+rVV10": 5.92, "r²SCAN": 5.91, "PBEsol": 6.46, "LDA": 6.39, "HSE06": 5.51}, "optical_permittivity_11": {"r²SCAN+rVV10": 5.83, "r²SCAN": 5.81, "PBEsol": 6.32, "LDA": 6.26, "HSE06": 5.41}, "e33_C_per_m2": {"r²SCAN+rVV10": 1.97, "r²SCAN": 1.85, "PBEsol": 1.93, "LDA": 2.05, "HSE06": 1.86}, "e31_C_per_m2": {"r²SCAN+rVV10": -0.56, "r²SCAN": -0.52, "PBEsol": -0.54, "LDA": -0.59, "HSE06": -0.52}, "e15_C_per_m2": {"r²SCAN+rVV10": -0.25, "r²SCAN": -0.23, "PBEsol": -0.25, "LDA": -0.27, "HSE06": -0.23}, "d33_pm_per_V": {"r²SCAN+rVV10": 16.6, "r²SCAN": 14.9, "PBEsol": 17.3, "LDA": 18.3, "HSE06": 14.6}, "d31_pm_per_V": {"r²SCAN+rVV10": -6.3, "r²SCAN": -5.6, "PBEsol": -6.6, "LDA": -6.9, "HSE06": -5.5}, "d15_pm_per_V": {"r²SCAN+rVV10": -3.1, "r²SCAN": -2.9, "PBEsol": -3.3, "LDA": -3.5, "HSE06": -2.7}, "d33f_pm_per_V": {"r²SCAN+rVV10": 9.17, "r²SCAN": 8.54, "PBEsol": 9.47, "LDA": 9.64, "HSE06": 8.45}, "e31f_C_per_m2": {"r²SCAN+rVV10": -1.72, "r²SCAN": -1.57, "PBEsol": -1.7, "LDA": -1.86, "HSE06": -1.56}, "thickness_coupling_kt2_percent": {"r²SCAN+rVV10": 13.1, "r²SCAN": 11.7, "PBEsol": 12.7, "LDA": 13.9, "HSE06": 12.0}, "C33_GPa": {"r²SCAN+rVV10": 215, "r²SCAN": 217, "PBEsol": 204, "LDA": 213, "HSE06": 220}, "C11_GPa": {"r²SCAN+rVV10": 278, "r²SCAN": 276, "PBEsol": 265, "LDA": 280, "HSE06": 282}, "C12_GPa": {"r²SCAN+rVV10": 147, "r²SCAN": 142, "PBEsol": 141, "LDA": 153, "HSE06": 143}, "C13_GPa": {"r²SCAN+rVV10": 127, "r²SCAN": 123, "PBEsol": 122, "LDA": 132, "HSE06": 124}, "C44_GPa": {"r²SCAN+rVV10": 79, "r²SCAN": 79, "PBEsol": 74, "LDA": 77, "HSE06": 82}, "sound_speed_along_c_km_per_s": {"r²SCAN+rVV10": 7.11, "r²SCAN": 7.11, "PBEsol": 6.9, "LDA": 7.0, "HSE06": 7.17}, "gap_eV": {"r²SCAN+rVV10": 3.14, "r²SCAN": 3.15, "PBEsol": 2.7, "LDA": 2.87, "HSE06": 3.93}, "lattice_constants_A": {"r²SCAN+rVV10": [3.336, 5.164], "r²SCAN": [3.34, 5.184], "PBEsol": [3.334, 5.163], "LDA": [3.306, 5.11], "HSE06": [3.339, 5.181]}, "what_explains_them_in_r²SCAN+rVV10": {"c_over_a": 1.548, "mean_u": 0.391, "least_and_most_buckling_of_a_column_A": [0.45, 0.65], "volume_per_cation_site_A3": 24.88, "density_g_per_cm3": 4.899, "by_element": {"Ga": {"coordination": 4.0, "bond_A": 1.957, "bader_charge_e": 1.64, "born_charge_11_33_e": [2.74, 2.76], "shift_against_N_pm_per_MV_per_cm": 0.29, "shift_against_N_pm_per_percent_of_strain": 1.12}, "Sc": {"coordination": 4.0, "bond_A": 2.088, "bader_charge_e": 1.89, "born_charge_11_33_e": [3.07, 3.29], "shift_against_N_pm_per_MV_per_cm": 0.41, "shift_against_N_pm_per_percent_of_strain": 1.86}, "N": {"coordination": 3.9, "bond_A": 2.002, "bader_charge_e": -1.75, "born_charge_11_33_e": [-2.88, -2.98]}}, "largest_shear_stress_that_the_held_shape_leaves_GPa": 0.6, "effective_polar_frequency_11_33_per_cm": [538, 458], "ions'_part_of_the_permittivity_33": {"linear": 7.57, "between fields of ±1 MV/cm": 7.57}, "with_the_ions_clamped": {"e33_C_per_m2": -0.82, "C33_GPa": 338}, "ions'_part_of_e33_C_per_m2": {"linear": 2.79, "between strains of ±0.5%": 2.79}}}}, "changes": {"from": "GaN with Sc on 41.7% of the cation sites, stress-free", "the wurtzite phase's static permittivity along c": {"r²SCAN+rVV10": -0.29, "r²SCAN": -0.26, "PBEsol": -0.33, "LDA": -0.36, "HSE06": -0.24, "methods_agree_on_the_sign": "yes"}, "the wurtzite phase's e33, in C/m²": {"r²SCAN+rVV10": -0.02, "r²SCAN": -0.01, "PBEsol": -0.03, "LDA": -0.06, "HSE06": -0.01, "methods_agree_on_the_sign": "too close to tell"}, "the wurtzite phase's d33 with its plane clamped, in pm/V": {"r²SCAN+rVV10": -0.76, "r²SCAN": -0.53, "PBEsol": -0.8, "LDA": -1.11, "HSE06": -0.5, "methods_agree_on_the_sign": "yes"}, "the wurtzite phase's thickness coupling kt², in %": {"r²SCAN+rVV10": -0.8, "r²SCAN": -0.4, "PBEsol": -0.8, "LDA": -1.3, "HSE06": -0.4, "methods_agree_on_the_sign": "yes"}, "the wurtzite phase's C33, in GPa": {"r²SCAN+rVV10": 14, "r²SCAN": 12, "PBEsol": 13, "LDA": 17, "HSE06": 11, "methods_agree_on_the_sign": "yes"}}, "r²SCAN+rVV10_structure_of_the_wurtzite_phase": {"cell_A": [[10.008, 0.0, 0.0], [0.0, 11.556, 0.0], [0.0, 0.0, 10.328]], "fractional_positions": {"Ga": "0.9979 0.0034 0.0014; 0.1527 0.2518 0.0013; 0.9954 0.1649 0.2514; 0.1569 0.4170 0.2513; 0.9979 0.0034 0.5014; 0.1527 0.2518 0.5013; 0.9953 0.1649 0.7514; 0.1569 0.4170 0.7513; 0.9953 0.4986 0.0013; 0.9989 0.6683 0.2510; 0.1600 0.9200 0.2527; 0.9953 0.4986 0.5013; 0.9989 0.6683 0.7510; 0.1600 0.9200 0.7527; 0.5032 0.7500 0.0027; 0.5012 0.9170 0.2523; 0.5032 0.7499 0.5027; 0.5012 0.9170 0.7523; 0.8362 0.2469 0.0024; 0.6744 0.1592 0.2522; 0.8362 0.2469 0.5024; 0.6744 0.1592 0.7522; 0.6737 0.5034 0.0033; 0.8384 0.7490 0.0013; 0.8431 0.9171 0.2514; 0.6737 0.5034 0.5033; 0.8384 0.7490 0.5013; 0.8431 0.9171 0.7514", "Sc": "0.1555 0.7527 0.9977; 0.1555 0.7527 0.4977; 0.3300 0.9983 0.9967; 0.5083 0.2482 0.9978; 0.3243 0.1703 0.2469; 0.5061 0.4165 0.2484; 0.3300 0.9983 0.4967; 0.5083 0.2483 0.4978; 0.3243 0.1703 0.7469; 0.5061 0.4165 0.7484; 0.3269 0.4962 0.9974; 0.3325 0.6711 0.2475; 0.3269 0.4962 0.4974; 0.3325 0.6711 0.7475; 0.6751 0.9929 0.9967; 0.8399 0.4128 0.2473; 0.6751 0.9929 0.4967; 0.8399 0.4128 0.7473; 0.6743 0.6746 0.2477; 0.6743 0.6746 0.7477", "N": "0.0009 0.0040 0.1910; 0.1474 0.2564 0.1901; 0.9960 0.1652 0.4409; 0.1494 0.4116 0.4394; 0.0009 0.0040 0.6910; 0.1474 0.2564 0.6901; 0.9960 0.1652 0.9409; 0.1494 0.4116 0.9394; 0.0069 0.5090 0.1891; 0.1575 0.7573 0.2025; 0.9880 0.6572 0.4387; 0.1542 0.9236 0.4407; 0.0069 0.5090 0.6891; 0.1575 0.7573 0.7025; 0.9880 0.6572 0.9387; 0.1542 0.9236 0.9407; 0.3311 0.9944 0.2030; 0.5101 0.2412 0.2026; 0.3223 0.1753 0.4526; 0.5106 0.4224 0.4532; 0.3311 0.9943 0.7030; 0.5101 0.2412 0.7026; 0.3223 0.1753 0.9526; 0.5106 0.4224 0.9532; 0.3243 0.4937 0.2025; 0.5024 0.7593 0.1906; 0.3364 0.6712 0.4535; 0.5016 0.9086 0.4406; 0.3243 0.4937 0.7025; 0.5024 0.7593 0.6906; 0.3364 0.6712 0.9535; 0.5016 0.9086 0.9406; 0.6712 0.9948 0.2027; 0.8330 0.2380 0.1905; 0.6808 0.1645 0.4405; 0.8331 0.4133 0.4531; 0.6712 0.9948 0.7027; 0.8330 0.2380 0.6905; 0.6808 0.1645 0.9405; 0.8331 0.4133 0.9531; 0.6742 0.5041 0.1925; 0.8477 0.7585 0.1888; 0.6706 0.6688 0.4534; 0.8483 0.9088 0.4397; 0.6742 0.5041 0.6925; 0.8477 0.7585 0.6888; 0.6706 0.6689 0.9534; 0.8483 0.9088 0.9397"}}, "run_times": ["one phase's search with PET-MAD, and its r²SCAN+rVV10 relaxations in our DFT code, 2 runs (96 atoms): 118 to 123 s each on 8 vCPUs (AMD EPYC).", "r²SCAN+rVV10 relaxations and responses to fields and strains, for 1 phase, in our DFT code (96 atoms): 121 s on one H200.", "the phases relaxed again in r²SCAN, in our DFT code, with steps from PET-MAD (96 atoms): 58 s on 8 vCPUs (AMD EPYC).", "r²SCAN relaxations and responses to fields and strains, for 1 phase, in our DFT code (96 atoms): 82 s on one H200.", "the phases relaxed again in PBEsol, in our DFT code, with steps from PET-MAD (96 atoms): 58 s on 8 vCPUs (AMD EPYC).", "PBEsol relaxations and responses to fields and strains, for 1 phase, in our DFT code (96 atoms): 73 s on one H200.", "the phases relaxed again in LDA, in our DFT code, with steps from PET-MAD (96 atoms): 50 s on 8 vCPUs (AMD EPYC).", "LDA relaxations and responses to fields and strains, for 1 phase, in our DFT code (96 atoms): 54 s on one H200.", "HSE06 relaxations and responses to fields and strains, for 1 phase, in our DFT code (96 atoms): 199 s on one H200."]}